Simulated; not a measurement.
{"title": "On β-ZrF₄(100), one Zr atom takes 2 Me₂amd in exchange for the surface's halide", "sort": "ligand exchange", "process": "A model of a step in thermal atomic layer etching. Materials and reagents are varied systematically, so this pair needn't be a known or workable etch.", "surface": "β-ZrF₄(100). The reacting atom is one of the top Zr atoms, chosen for its low coordination. It starts with 6 F as neighbours, of which 1 F is terminal.", "notation": "Each energy is that of its equation's right side less the left, so it's negative where energy is released. What isn't in square brackets is a gas. Me₂amd is N,N'-dimethylacetamidinate.", "series": [{"series": "On fluorides and fluorinated surfaces, a metal atom takes 2 Me₂amd in exchange for the surface's halide", "what_changes": "the surface", "here": "β-ZrF₄(100)"}, {"series": "On surfaces of ZrF₄, a metal atom takes 2 Me₂amd in exchange for the surface's halide", "what_changes": "the face or the site", "here": "β-ZrF₄(100)"}, {"series": "On β-ZrF₄(100), one Zr atom takes 2 of an anionic ligand in exchange for the surface's halide", "what_changes": "the ligand", "here": "Me₂amd"}, {"series": "On β-ZrF₄(100), one Zr atom takes one Me₂amd after another", "what_changes": "their number", "here": 2}], "method": {"slab": "The slab was cut from the crystal, at r²SCAN+rVV10's lattice, as a stoichiometric and nonpolar one whose ending the learned potential PET-MAD chose. Both its sides were relaxed in r²SCAN+rVV10 before its lowest atoms were held. For this record DFT relaxed all but the 54 held atoms of the slab's 160 (Zr₃₂F₁₂₈), in a periodic cell of 12.59 by 12.59 Å at 75° (1.54 nm²) that is 32.5 Å high.", "dft": "Plane-wave PAW DFT in our DFT code, with a cutoff of 570 eV (around which the plane waves fade out), the Γ point alone, Gaussian smearing of 0.02 eV and a dipole correction. Each gas is one molecule in a box, at the same cutoff. Structures were converged on r²SCAN+rVV10's own forces, to 0.03 eV/Å unless a doubt says otherwise, by our optimiser, in which a learned potential only chooses the next point. Each energy is then a single point with a search for lower electronic states, magnetic ones included. The values in HSE06-D3(BJ), rev-vdW-DF2, RPBE and ωB97M-V are such single points on r²SCAN+rVV10's structures, and not those methods' own minima or saddles. RPBE has no dispersion term, so can put a state that dispersion binds, as it does a large adsorbed molecule, far too high.", "search": "Each changed surface was searched with the potential PET-MAD-S 1.6, learned from r²SCAN without spin, with D3(BJ) added, in 144 to 480 relaxations from random starts, short hot dynamics, ligands placed anew and hops of anions. Only forms in which every ligand is whole and bonded to the reacting atom, and no other metal atom has moved by over 1.6 Å, were counted. Those counts include a deeper search, from new starts and with more moves of anions, for the surface with 2 Me₂amd on its Zr atom and 2 F fewer and the surface without its Zr atom and 4 F. The vacancy was also searched without the limit on moves, which gained 0.1 eV at most. More starts were then made from these states' forms and their relatives' (with other ligands, or more or fewer, on this slab or a like one), and most were first relaxed and ranked with a second learned potential. Such a start led DFT to the given form of [the surface with 2 Me₂amd on its Zr atom and 2 F fewer]. This record's counts and times leave out that ranking, and the starts that weren't kept. Molecules' shapes and spins were searched with the learned potential OrbMol-v2. DFT relaxed the lowest one or few of each, and its own lowest is given. A lower form may exist.", "crystal": "The bulk crystal is ZrF₄ in the space group C2/c, relaxed in r²SCAN+rVV10, with a 3×3×4 mesh of k-points."}, "known_errors": ["This sort missed our check against the temperatures at which chlorosilanes and TiCl₄ begin to etch fluoride powders, which tests only an order. Over 17 cases, the energy of an atom's whole removal from one flat face in r²SCAN+rVV10 put 28 of 38 like pairs (74%) in the measured order, where the mark was 75% and chance gives 50%. Those cases rest on seven slabs, and no other ligand or sort of surface was tested.", "A search with twice the effort and another seed led DFT to a form of one of the changed surfaces over 0.1 eV lower in 11 of 46 repeated cases (by up to 1.33 eV). Those repeats were made without any deeper search. On halides, slabs with 1.5 to 2.1 times the atoms changed 12 cases' energies by 0.076 eV on average (2.1% of their mean size), and by at most 0.22. VASP, on the same structures and where it found the same total moments, changed 26 cases' energies by 0.035 eV on average (1.3% of their mean size), and by at most 0.18. A finer k-mesh changed 24 cases' energies by 0.007 eV on average (0.2% of their mean size), and by at most 0.08.", "With two or more ligands on the atom, one search alone can miss a far lower form. ", "Molecules and crystals passed our check of the changes between like cases, against measured or tabulated enthalpies, which include the vibrations that these energies lack. r²SCAN+rVV10's mean errors, with their shares of the enthalpies' mean size, were 0.17 eV (5%) for 19 sublimations of halides, 0.10 eV (9%) for 13 gaseous dimers and adducts, 0.31 eV (33%) for 9 gas reactions that each exchange two to four F for Cl (half of it from InF₃ alone) and 0.33 eV (35%) for 4 reactions that form gaseous acetylacetonates. In the first two groups its values mostly lie above the enthalpies. On r²SCAN+rVV10's structures the four shares were 4, 8, 50 and 52% in HSE06-D3(BJ); 11, 10, 39 and 46% in rev-vdW-DF2; 43, 42, 41 and 53% in RPBE; 4, 5, 35 and 24% in ωB97M-V.", "Energies are electronic ones, extrapolated to no smearing, with no zero-point, thermal or entropy terms and no spin–orbit coupling. They hold for this slab and coverage, and the slab's size wasn't varied for this case.", "These are differences between minima. No barrier was calculated, nor any decomposition of the ligands, and each gas is the one written molecule, though some would condense or form larger ones."], "values": [{"quantity": "energy to take up the last ligand from its acid", "definition": "[the surface with 1 Me₂amd on its Zr atom and 1 F fewer] + H(Me₂amd) → [the surface with 2 Me₂amd on its Zr atom and 2 F fewer] + HF", "eV": {"r²SCAN+rVV10": 0.12, "HSE06-D3(BJ)": 0.25, "rev-vdW-DF2": 0.42, "RPBE": 2.13, "ωB97M-V": 0.14}, "agreement": "The 4 methods with dispersion agree on the sign, and span 0.30 eV, at least twice the size of r²SCAN+rVV10's value. RPBE, without dispersion, has the same sign as r²SCAN+rVV10."}, {"quantity": "energy for the atom to leave with its ligands", "definition": "[the surface with 2 Me₂amd on its Zr atom and 2 F fewer] → [the surface without its Zr atom and 4 F] + ZrF₂(Me₂amd)₂", "eV": {"r²SCAN+rVV10": 4.49, "HSE06-D3(BJ)": 3.95, "rev-vdW-DF2": 3.2, "RPBE": -0.83, "ωB97M-V": 4.48}, "agreement": "The 4 methods with dispersion agree on the sign, and span 1.29 eV, or 29% of r²SCAN+rVV10's value. RPBE, without dispersion, has the opposite sign to r²SCAN+rVV10."}, {"quantity": "energy for the atom to leave as its plain halide", "definition": "[the starting surface] → [the surface without its Zr atom and 4 F] + ZrF₄", "eV": {"r²SCAN+rVV10": 3.45, "HSE06-D3(BJ)": 3.1, "rev-vdW-DF2": 2.56, "RPBE": 0.65, "ωB97M-V": 3.49}, "agreement": "The 4 methods with dispersion agree on the sign, and span 0.93 eV, or 27% of r²SCAN+rVV10's value. RPBE, without dispersion, has the same sign as r²SCAN+rVV10."}, {"quantity": "energy of the whole removal from this site", "definition": "[the starting surface] + 2 H(Me₂amd) → [the surface without its Zr atom and 4 F] + ZrF₂(Me₂amd)₂ + 2 HF", "eV": {"r²SCAN+rVV10": 4.28, "HSE06-D3(BJ)": 3.8, "rev-vdW-DF2": 3.45, "RPBE": 2.06, "ωB97M-V": 4.23}, "agreement": "The 4 methods with dispersion agree on the sign, and span 0.83 eV, or 19% of r²SCAN+rVV10's value. RPBE, without dispersion, has the same sign as r²SCAN+rVV10."}, {"quantity": "energy of the whole removal from the bulk crystal", "definition": "[one Zr atom's share of the bulk crystal] + 2 H(Me₂amd) → ZrF₂(Me₂amd)₂ + 2 HF", "eV": {"r²SCAN+rVV10": 3.42, "HSE06-D3(BJ)": 2.99, "rev-vdW-DF2": 2.77, "RPBE": 1.79, "ωB97M-V": 3.36}, "agreement": "The 4 methods with dispersion agree on the sign, and span 0.65 eV, or 19% of r²SCAN+rVV10's value. RPBE, without dispersion, has the same sign as r²SCAN+rVV10."}], "notes": ["In the search for the surface with 2 Me₂amd on its Zr atom and 2 F fewer, the learned potential met a form 0.11 eV below the given one, in which a ligand was no longer bonded to the reacting atom, and which DFT didn't calculate. That form was passed over, so the state may be metastable."], "states": {"about": "All of these are r²SCAN+rVV10's, unless a key names another method. An atom's number is its place in the cell, and a bonded neighbour is any atom within about 1.3 times the sum of the covalent radii. A slab's gap and edges are those of the whole thin slab at its k-points, surface states and underside included, so they aren't the material's own. Where a molecule has no bound empty level, its LUMO is a state of its box. The dipole is the whole cell's, and is positive where its positive end is on top. Numbers differ from state to state. Positions are those of the reacting atom, its ligands and their bonded neighbours, or of the atoms around a vacancy, with the vacuum along +z.", "each": [{"state": "the starting surface", "formula": "Zr₃₂F₁₂₈", "bonded_neighbours_Å": {"Zr25": "F143 1.87, F133 2.02, F110 2.03, F119 2.04, F124 2.05, F116 2.12"}, "bonds_that_tie_it_to_the_surface_Å": {"Zr25": [2.02, 2.03, 2.04, 2.05, 2.12]}, "bader_charges_e": {"Zr25": 2.88}, "gap_eV": {"r²SCAN+rVV10": 5.56, "HSE06-D3(BJ)": 7.06}, "band_edges_from_the_vacuum_eV": {"r²SCAN+rVV10": {"highest_filled": -10.82, "lowest_empty": -5.26}, "HSE06-D3(BJ)": {"highest_filled": -11.98, "lowest_empty": -4.92}}, "dipole_e_Å": 0.01, "positions_Å": "Zr25 15.18 11.83 17.91; F110 17.09 11.22 18.23; F116 15.98 12.85 16.23; F119 13.26 11.81 17.20; F124 15.23 10.32 16.52; F133 14.82 13.74 18.44; F143 14.66 11.03 19.52"}, {"state": "the surface with 1 Me₂amd on its Zr atom and 1 F fewer", "formula": "Zr₃₂C₄H₉N₂F₁₂₇", "other_starts_relaxed_by_dft_lie_higher_by_eV": [0.0, 0.05, 0.49], "bonded_neighbours_Å": {"Zr25": "F132 2.07, F142 2.07, F110 2.08, F123 2.14, F116 2.14, N160 2.15, N164 2.16, C162 2.58"}, "bonds_that_tie_it_to_the_surface_Å": {"Zr25": [2.07, 2.07, 2.08, 2.14, 2.14]}, "ligands'_bonds_to_metal_atoms_Å": ["Me₂amd: N160–Zr25 2.15, C162–Zr25 2.58, N164–Zr25 2.16"], "rise_from_its_starting_place_Å": 0.08, "bader_charges_e": {"Zr25": 2.79, "N160": -1.34, "N164": -1.33, "sum over the ligands": -0.41}, "gap_eV": {"r²SCAN+rVV10": 1.96, "HSE06-D3(BJ)": 2.93}, "dipole_e_Å": 0.92}, {"state": "the surface with 2 Me₂amd on its Zr atom and 2 F fewer", "formula": "Zr₃₂C₈H₁₈N₄F₁₂₆", "other_starts_relaxed_by_dft_lie_higher_by_eV": [0.16, 0.48, 0.5, 0.64, 1.2], "bonded_neighbours_Å": {"Zr25": "F133 2.05, F110 2.07, F116 2.08, F119 2.12, F124 2.15, N178 2.13, N163 2.29, C179 2.79"}, "bonds_that_tie_it_to_the_surface_Å": {"Zr25": [2.05, 2.07, 2.08, 2.12, 2.15]}, "ligands'_bonds_to_metal_atoms_Å": ["Me₂amd: N159–Zr24 2.15, N163–Zr25 2.29", "Me₂amd: N174–Zr21 2.31, N178–Zr25 2.13"], "rise_from_its_starting_place_Å": 0.03, "bader_charges_e": {"Zr25": 2.78, "N159": -1.31, "N163": -1.27, "N174": -1.29, "N178": -1.3, "sum over the ligands": -0.91}, "gap_eV": {"r²SCAN+rVV10": 2.56, "HSE06-D3(BJ)": 3.51}, "band_edges_from_the_vacuum_eV": {"r²SCAN+rVV10": {"highest_filled": -6.05, "lowest_empty": -3.48}, "HSE06-D3(BJ)": {"highest_filled": -6.62, "lowest_empty": -3.11}}, "dipole_e_Å": 1.52, "positions_Å": "Zr21 18.56 9.67 17.92; Zr24 13.84 15.69 17.97; Zr25 15.23 11.91 17.93; F110 17.17 11.20 17.92; F116 16.00 12.88 16.27; F119 13.25 11.44 17.34; F124 15.28 10.40 16.40; F133 14.08 13.61 17.95; N159 15.48 15.41 19.34; C160 15.41 16.69 20.04; C161 16.35 14.50 19.79; C162 17.45 15.00 20.70; N163 16.29 13.20 19.50; C164 17.21 12.38 20.33; H165 14.47 17.21 19.78; H166 16.21 17.39 19.76; H167 15.37 16.56 21.12; H168 17.64 16.06 20.52; H169 17.18 14.88 21.75; H170 18.37 14.46 20.53; H171 18.25 12.47 20.02; H172 16.93 11.34 20.25; H173 17.13 12.66 21.38; N174 17.00 8.97 19.47; C175 17.65 7.94 20.31; C176 15.74 9.23 19.79; C177 15.01 8.32 20.73; N178 15.07 10.31 19.33; C179 13.86 10.70 20.04; H180 17.37 6.92 20.01; H181 18.73 8.03 20.23; H182 17.39 8.08 21.36; H183 15.34 7.29 20.61; H184 15.18 8.61 21.77; H185 13.94 8.35 20.55; H186 13.56 11.72 19.74; H187 14.02 10.75 21.12; H188 12.99 10.07 19.81"}, {"state": "H(Me₂amd)", "formula": "C₄H₁₀N₂", "other_starts_relaxed_by_dft_lie_higher_by_eV": [0.05], "bonded_neighbours_Å": {"H1": "N2 1.00"}, "bader_charges_e": {"H1": 0.39, "N6": -1.24}}, {"state": "HF", "formula": "HF", "bonded_neighbours_Å": {"H1": "F2 0.92"}, "bader_charges_e": {"H1": 0.72, "F2": -0.72}}, {"state": "the surface without its Zr atom and 4 F", "formula": "Zr₃₁F₁₂₄", "other_starts_relaxed_by_dft_lie_higher_by_eV": [0.0, 0.06, 0.11, 0.2], "bonded_neighbours_Å": {"F121": "Zr27 1.91", "F129": "Zr24 1.89", "F109": "Zr21 1.89", "Zr24": "F139 1.89, F129 1.89, F114 2.02, F115 2.12, F140 2.15, F120 2.17", "Zr21": "F109 1.89, F137 1.89, F138 2.05, F110 2.08, F112 2.13, F124 2.15", "Zr23": "F144 1.86, F111 2.04, F113 2.07, F116 2.07, F132 2.08, F123 2.09", "Zr26": "F89 2.03, F69 2.04, F120 2.05, F91 2.05, F67 2.09, F131 2.10, F128 2.11", "F116": "Zr23 2.07, Zr7 2.21"}, "gap_eV": {"r²SCAN+rVV10": 5.34, "HSE06-D3(BJ)": 6.87}, "dipole_e_Å": -0.05, "positions_Å": "Zr21 18.72 9.60 18.00; Zr23 11.12 11.19 16.97; Zr24 13.94 15.61 17.89; Zr26 16.74 14.57 15.05; F109 17.22 10.01 19.06; F116 12.07 10.85 15.17; F121 15.20 10.43 16.27; F129 13.27 13.93 18.42"}, {"state": "ZrF₂(Me₂amd)₂", "formula": "ZrC₈H₁₈N₄F₂", "other_starts_relaxed_by_dft_lie_higher_by_eV": [0.11], "bonded_neighbours_Å": {"Zr1": "F3 1.93, F2 1.93, N4 2.22, N23 2.22, N19 2.27, N8 2.27, C21 2.69, C6 2.69"}, "bader_charges_e": {"Zr1": 2.68, "F2": -0.72, "F3": -0.72, "N4": -1.34, "N8": -1.34, "N19": -1.34, "N23": -1.34}, "homo_lumo_gap_eV": {"r²SCAN+rVV10": 3.55, "HSE06-D3(BJ)": 4.5}, "positions_Å": "Zr1 10.64 7.95 7.97; F2 10.93 6.04 7.89; F3 10.61 8.35 6.08; N4 12.63 8.16 8.94; C5 13.72 7.38 9.47; C6 12.56 9.49 9.08; C7 13.64 10.28 9.75; N8 11.45 9.99 8.56; C9 11.15 11.40 8.56; H10 13.53 6.33 9.25; H11 14.68 7.65 9.03; H12 13.82 7.48 10.56; H13 14.60 10.09 9.28; H14 13.44 11.35 9.73; H15 13.73 9.96 10.79; H16 11.89 11.99 8.02; H17 10.19 11.55 8.06; H18 11.06 11.81 9.57; N19 9.50 7.87 9.93; C20 9.63 7.53 11.32; C21 8.41 8.39 9.41; C22 7.16 8.73 10.17; N23 8.53 8.60 8.09; C24 7.49 9.22 7.31; H25 9.53 8.40 11.98; H26 8.89 6.78 11.64; H27 10.61 7.10 11.49; H28 6.30 8.25 9.70; H29 7.22 8.42 11.21; H30 6.99 9.80 10.12; H31 7.22 10.22 7.68; H32 6.57 8.63 7.30; H33 7.83 9.32 6.29"}, {"state": "ZrF₄", "formula": "ZrF₄", "bonded_neighbours_Å": {"Zr1": "F5 1.90, F3 1.90, F2 1.90, F4 1.90"}, "bader_charges_e": {"Zr1": 2.75, "F5": -0.69}}]}, "run_times": ["r²SCAN+rVV10 relaxation in our DFT code, with the learned potential PET-MAD choosing the steps, 21 runs (155 to 188 atoms): 52 to 480 s each on 16 vCPUs (AMD EPYC, AMD EPYC 9755, Intel Xeon).", "r²SCAN+rVV10 single point in our DFT code, with a search for lower electronic states, 21 runs (155 to 188 atoms): 105 to 724 s each on 16 vCPUs (AMD EPYC, AMD EPYC 9755, Intel Xeon).", "search for low forms with the learned potential PET-MAD and D3(BJ), 5 runs (155 to 188 atoms): 2,360 to 5,548 s each on 16 vCPUs (AMD EPYC, Intel Xeon).", "search for low forms with the learned potential PET-MAD and D3(BJ), 3 runs (155 to 160 atoms): 2,904 to 3,748 s each on 32 vCPUs (AMD EPYC).", "rev-vdW-DF2 single point in our DFT code, with a search for lower electronic states, 5 runs (155 to 188 atoms): 51 to 267 s each on 16 vCPUs (AMD EPYC, AMD EPYC 9755).", "RPBE single point in our DFT code, with a search for lower electronic states, 5 runs (155 to 188 atoms): 42 to 156 s each on 16 vCPUs (AMD EPYC, AMD EPYC 9755).", "HSE06-D3(BJ) single point in our DFT code, with a search for lower electronic states, 2 runs (155 to 160 atoms): 21 to 23 s each on one H200.", "ωB97M-V single point in our DFT code, with a search for lower electronic states (160 atoms): 59 s on one H200.", "HSE06-D3(BJ) single point in our DFT code, with a search for lower electronic states (174 atoms): 1,153 s on 16 vCPUs (Intel Xeon).", "a run of our DFT code that needed more memory (174 atoms): 3,362 s on 16 vCPUs (Intel Xeon).", "ωB97M-V single point in our DFT code, with a search for lower electronic states (174 atoms): 3,187 s on 32 vCPUs (Intel Xeon).", "HSE06-D3(BJ) single point in our DFT code, with a search for lower electronic states, 2 runs (155 to 188 atoms): 22 to 25 s each on one H100.", "ωB97M-V single point in our DFT code, with a search for lower electronic states, 3 runs (155 to 188 atoms): 62 to 64 s each on one H100.", "search for a molecule's low forms with the learned potential OrbMol-v2, 4 runs (2 to 33 atoms): 13 to 215 s each on 8 vCPUs (AMD EPYC, Intel Xeon).", "r²SCAN+rVV10 relaxation of a molecule in our DFT code, with the learned potential OrbMol-v2 choosing the steps, 6 runs (2 to 33 atoms): 12 to 271 s each on 16 vCPUs (AMD EPYC, Intel Xeon).", "r²SCAN+rVV10 single point of a molecule in our DFT code, with a search for lower electronic states, 4 runs (2 to 16 atoms): 32 to 47 s each on 8 vCPUs (AMD EPYC).", "rev-vdW-DF2 single point of a molecule in our DFT code, with a search for lower electronic states, 3 runs (2 to 16 atoms): 18 to 47 s each on 8 vCPUs (AMD EPYC).", "RPBE single point of a molecule in our DFT code, with a search for lower electronic states, 3 runs (2 to 16 atoms): 9 to 29 s each on 8 vCPUs (AMD EPYC).", "HSE06-D3(BJ) single point of a molecule in our DFT code, with a search for lower electronic states, 2 runs (16 to 33 atoms): 27 to 149 s each on 16 vCPUs (AMD EPYC, Intel Xeon).", "ωB97M-V single point of a molecule in our DFT code, with a search for lower electronic states, 2 runs (16 to 33 atoms): 129 to 579 s each on 16 vCPUs (AMD EPYC, Intel Xeon).", "HSE06-D3(BJ) single point of a molecule in our DFT code, with a search for lower electronic states (2 atoms): 19 s on 8 vCPUs (AMD EPYC).", "ωB97M-V single point of a molecule in our DFT code, with a search for lower electronic states (2 atoms): 66 s on 8 vCPUs (AMD EPYC).", "r²SCAN+rVV10 single point of a molecule in our DFT code, with a search for lower electronic states, 2 runs (33 atoms): 71 to 112 s each on 16 vCPUs (AMD EPYC, Intel Xeon).", "rev-vdW-DF2 single point of a molecule in our DFT code, with a search for lower electronic states (33 atoms): 33 s on 16 vCPUs (AMD EPYC).", "RPBE single point of a molecule in our DFT code, with a search for lower electronic states (33 atoms): 38 s on 16 vCPUs (Intel Xeon).", "HSE06-D3(BJ) single point of a molecule in our DFT code, with a search for lower electronic states (5 atoms): 12 s on one H200.", "ωB97M-V single point of a molecule in our DFT code, with a search for lower electronic states (5 atoms): 14 s on one H200.", "r²SCAN+rVV10 single point of the bulk crystal in our DFT code, with a search for lower electronic states (30 atoms): 18 s on 16 vCPUs (AMD EPYC).", "rev-vdW-DF2 single point of the bulk crystal in our DFT code, with a search for lower electronic states (30 atoms): 11 s on 16 vCPUs (AMD EPYC).", "RPBE single point of the bulk crystal in our DFT code, with a search for lower electronic states (30 atoms): 10 s on 16 vCPUs (AMD EPYC).", "HSE06-D3(BJ) single point of the bulk crystal in our DFT code, with a search for lower electronic states (30 atoms): 23 s on one H200.", "ωB97M-V single point of the bulk crystal in our DFT code, with a search for lower electronic states (30 atoms): 36 s on one H200."]}